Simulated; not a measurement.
{"material": "amorphous SiO₂/largely crystalline HfO₂ with an oxide layer of 75% Ac and 25% Sr", "family": "dipole layers between amorphous silica and largely crystalline hafnia", "design": {"dopant": "Ac", "codopant": "Sr", "share": 25}, "added_cations_1e14_per_cm2": {"Ac": 5.44, "Sr": 1.81}, "method": "Learned potentials made this structure. NEP89 quenched the two films, and PET-MAD relaxed them, and then, with every mass set to 25 u, melted the middle of the stack at 5000 K, held it at 3200 K for 4.5 ps, cooled it to 1400 K in 9 ps and then to 100 K, and relaxed it. r²SCAN at 500 eV (PAW, Γ point, dipole correction) then relaxed it for up to 12 steps, towards 0.12 eV/Å. Atoms tagged 0 stayed where the potentials put them, and those tagged 2 moved as one body. The undoped stacks' and crystalline oxides' values were calculated beforehand in the DFT code, with the same PAW files. A threshold shift is the vacuum step of a blank, which is the same stack with a layer of HfO₂, less this stack's.", "check_against_measurements": "This method missed its check: for six elements, differences between mean shifts were 0.32 V off, where 0.25 was allowed and predicting no change gives 0.44. That supports a large change's direction, and not its size. The other quantities are unchecked. No measured shift was compared for Ac. Measured with Sr alone, in other stacks: the most negative of five caps of unknown dose (Kirsch et al., Applied Physics Letters, 2008), whose shifts were 0.25 to 0.6 V in size (Sivasubramani et al., VLSI Symposium 2007).", "limits": "There is no silicon channel, gate metal or fixed charge, and the layer was put at the interface by hand. The potentials have no explicit long-range electrostatics. PET-MAD's energies favour large dipoles more than r²SCAN's do, so it probably exaggerates differences between layers. The slab's free faces can set its gap. The melt's height is fixed by an assumed volume for each oxide, which the added thickness mostly repeats.", "note": "This is one small glass. Its step scatters from glass to glass by 0.6 to 1.2 V, depending on the layer, so only the mean of many is a prediction. A state's shares are as the DFT code divides it among the atoms, and another division would give other shares.", "zero_of_the_shifts": "The blank only adds HfO₂ to HfO₂, which should shift nothing, yet its vacuum step lies 0.26 ± 0.05 V from that of the stack with no layer, for an unknown cause. So the zero of these shifts is unsure by about that much, and those from the blank were mostly more negative than the measured ones.", "threshold_shift_of_all_cells_V": {"mean": -0.721, "standard_error": 0.079, "cells": 128, "mean_from_the_stack_with_no_layer": -0.456}, "r2SCAN": {"vacuum_step_hafnia_less_silica_eV": -1.581, "slab_gap_eV": 3.652, "highest_filled_state_shares": {"O": 0.86, "Si": 0.01, "Hf": 0.0, "Ac": 0.12, "Sr": 0.01}, "lowest_empty_state_shares": {"O": 0.44, "Si": 0.0, "Hf": 0.49, "Ac": 0.07, "Sr": 0.0}, "threshold_shift_V": 0.242, "largest_force_left_eV_per_angstrom": 0.115, "dopants": {"Ac": {"effective_coordination_number": 5.47, "oxygen_bond_angstrom": 2.503, "share_of_its_oxygens_on_Si": 0.57, "share_of_its_oxygens_on_Hf": 0.35}, "Sr": {"effective_coordination_number": 6.65, "oxygen_bond_angstrom": 2.549, "share_of_its_oxygens_on_Si": 0.27, "share_of_its_oxygens_on_Hf": 0.73}}, "Si_O_Si_bridges": 42, "oxygens_on_one_Si": 12, "O_O_bonds": 0}, "structure_from_the_learned_potentials": {"cell_angstrom": [10.5, 10.5, 30.0], "elements": "O Si O O O O Si O O O Si O O O Si O O Si O Si O Si O O O Si O Si Si O Si Si O O O O Si O O O O O Si O O O O O Si Si Si Si O O O O O O O O Si O O Si Si Si O O Si O Si O Hf O O O Hf Hf Hf O O O Hf Hf O O O Hf Hf O O Hf O O O O Hf O O Hf Hf Hf O O O O O O Hf O Hf O O O O O Hf O Hf Hf O Hf O Hf O O O O O O Hf O Hf O O O O O Hf Hf O O O O O Ac O O Ac O Sr O Ac O O Ac Ac O O O Ac Sr O", "tags": "1010111101100101101110101000101111011100001000010010101001000001011011002222222111221221121211111221122211222111212121212121212122112212121112111111111111111111111", "positions_angstrom": [[5.31, 1.456, 13.171], [9.276, 6.598, 8.949], [1.26, 10.317, 10.4], [2.996, 5.014, 5.232], [7.227, 2.343, 11.383], [7.696, 8.247, 12.143], [0.014, 5.307, 12.452], [0.255, 0.197, 12.82], [1.563, 6.036, 6.963], [8.448, 6.371, 10.326], [0.138, 0.635, 11.285], [9.256, 2.443, 7.516], [2.486, 1.594, 8.956], [5.276, 9.374, 12.809], [8.118, 1.306, 7.405], [9.174, 0.582, 10.59], [3.98, 6.194, 12.248], [5.619, 5.34, 8.503], [9.73, 7.81, 18.895], [2.748, 0.319, 9.963], [7.213, 3.081, 14.034], [3.418, 9.474, 7.486], [2.856, 4.869, 14.219], [8.483, 7.932, 8.43], [2.824, 7.569, 14.175], [4.455, 5.193, 5.935], [5.246, 6.572, 5.572], [1.819, 4.564, 6.299], [4.286, 0.215, 12.8], [4.248, 5.209, 7.592], [3.272, 7.224, 17.595], [0.984, 3.617, 10.392], [1.232, 6.372, 12.628], [10.388, 4.718, 10.966], [0.328, 7.123, 8.895], [6.577, 5.967, 12.248], [6.908, 9.625, 12.448], [2.368, 3.93, 11.093], [0.644, 3.569, 8.803], [4.739, 2.2, 7.649], [10.146, 8.079, 6.521], [4.772, 8.794, 6.91], [7.932, 6.712, 11.791], [6.522, 4.073, 7.984], [7.016, 1.912, 6.371], [3.622, 9.763, 9.088], [6.17, 6.789, 8.03], [6.747, 10.377, 11.023], [5.922, 2.996, 6.893], [5.887, 7.631, 6.657], [7.639, 1.081, 10.412], [8.675, 8.676, 7.005], [3.166, 0.14, 13.941], [8.685, 10.321, 7.054], [0.549, 2.214, 11.176], [0.257, 4.085, 6.196], [2.465, 3.141, 6.82], [9.111, 6.144, 12.782], [2.119, 8.528, 7.339], [7.323, 1.287, 8.82], [10.026, 3.853, 7.649], [3.101, 0.407, 6.753], [5.366, 3.873, 5.633], [5.19, 5.294, 11.671], [0.922, 7.451, 7.402], [6.338, 2.687, 12.735], [5.216, 3.81, 12.301], [9.201, 5.213, 8.05], [2.728, 6.194, 13.327], [5.308, 5.306, 10.072], [3.167, 1.871, 7.501], [7.318, 8.254, 6.167], [9.714, 2.428, 23.239], [8.359, 9.432, 24.699], [3.108, 5.928, 24.709], [8.359, 5.927, 24.701], [9.727, 5.927, 23.232], [7.058, 4.175, 24.338], [9.727, 9.429, 23.23], [9.53, 5.924, 20.887], [7.11, 6.671, 15.846], [7.033, 7.205, 18.75], [1.812, 7.678, 24.339], [7.064, 7.678, 24.33], [4.038, 9.459, 21.124], [8.3, 0.692, 22.749], [5.909, 2.43, 24.767], [0.233, 2.429, 19.584], [8.25, 7.702, 20.544], [3.051, 4.17, 22.758], [1.627, 2.462, 21.0], [1.804, 0.68, 24.346], [1.82, 6.546, 17.792], [7.994, 9.519, 17.162], [5.262, 2.291, 17.072], [6.659, 4.083, 19.391], [8.475, 7.613, 17.034], [0.657, 2.428, 24.768], [5.58, 4.176, 22.954], [5.31, 2.485, 19.034], [2.8, 4.214, 20.597], [4.475, 5.928, 23.236], [0.331, 4.176, 22.956], [5.919, 5.933, 24.759], [2.084, 2.379, 15.605], [9.594, 7.583, 15.341], [3.063, 7.68, 22.755], [5.578, 0.682, 22.954], [4.462, 2.429, 23.246], [4.189, 2.442, 20.98], [2.899, 0.672, 20.567], [1.712, 6.034, 20.505], [5.92, 9.427, 24.76], [5.406, 10.01, 16.029], [5.59, 7.68, 22.942], [0.697, 9.773, 16.813], [7.057, 0.681, 24.338], [9.229, 2.422, 21.11], [4.474, 9.43, 23.238], [0.232, 9.718, 18.705], [3.1, 2.431, 24.727], [2.881, 7.709, 20.728], [8.301, 4.169, 22.75], [8.213, 4.329, 20.667], [0.667, 5.932, 24.763], [9.49, 0.778, 19.075], [3.108, 9.431, 24.71], [6.802, 1.285, 19.532], [0.331, 0.682, 22.955], [3.05, 0.692, 22.76], [5.604, 5.858, 19.518], [4.343, 6.266, 16.847], [1.806, 4.175, 24.345], [8.351, 2.43, 24.718], [9.551, 5.723, 17.24], [0.341, 7.679, 22.946], [4.142, 4.32, 19.05], [8.314, 7.68, 22.745], [8.206, 0.466, 20.675], [0.203, 5.747, 18.918], [9.558, 9.4, 21.063], [0.667, 9.425, 24.762], [4.248, 5.908, 21.114], [7.061, 9.296, 20.631], [0.038, 4.206, 13.626], [2.118, 2.696, 13.322], [1.513, 0.945, 18.921], [7.59, 10.288, 13.721], [0.71, 8.959, 14.508], [3.309, 8.63, 16.846], [5.714, 9.448, 18.718], [1.462, 3.99, 18.902], [3.152, 0.594, 16.62], [9.494, 4.022, 19.154], [6.979, 6.03, 20.987], [7.168, 0.863, 15.803], [8.651, 5.026, 15.094], [3.588, 0.593, 11.358], [4.071, 7.442, 19.067], [4.099, 0.776, 18.986], [5.119, 7.865, 15.073], [2.918, 4.303, 16.73], [1.732, 9.168, 19.991]]}, "structure_after_r2SCAN": {"cell_angstrom": [10.5, 10.5, 30.0], "elements": "O Si O O O O Si O O O Si O O O Si O O Si O Si O Si O O O Si O Si Si O Si Si O O O O Si O O O O O Si O O O O O Si Si Si Si O O O O O O O O Si O O Si Si Si O O Si O Si O Hf O O O Hf Hf Hf O O O Hf Hf O O O Hf Hf O O Hf O O O O Hf O O Hf Hf Hf O O O O O O Hf O Hf O O O O O Hf O Hf Hf O Hf O Hf O O O O O O Hf O Hf O O O O O Hf Hf O O O O O Ac O O Ac O Sr O Ac O O Ac Ac O O O Ac Sr O", "tags": "1010111101100101101110101000101111011100001000010010101001000001011011002222222111221221121211111221122211222111212121212121212122112212121112111111111111111111111", "positions_angstrom": [[5.282, 1.372, 13.123], [9.276, 6.598, 8.949], [1.23, 10.309, 10.343], [2.996, 5.014, 5.232], [7.242, 2.25, 11.371], [7.552, 8.138, 12.054], [0.106, 5.35, 12.376], [0.3, 0.267, 12.775], [1.563, 6.036, 6.963], [8.403, 6.318, 10.274], [0.119, 0.644, 11.235], [9.256, 2.443, 7.516], [2.486, 1.594, 8.956], [5.208, 9.302, 12.644], [8.118, 1.306, 7.405], [9.159, 0.481, 10.557], [4.117, 6.156, 12.228], [5.619, 5.34, 8.503], [9.872, 7.726, 18.698], [2.722, 0.311, 9.942], [7.202, 2.978, 13.974], [3.418, 9.474, 7.486], [2.914, 4.742, 14.1], [8.483, 7.932, 8.43], [2.951, 7.432, 14.14], [4.455, 5.193, 5.935], [5.246, 6.572, 5.572], [1.819, 4.564, 6.299], [4.262, 0.15, 12.733], [4.248, 5.209, 7.592], [3.423, 7.118, 17.388], [0.991, 3.625, 10.373], [1.36, 6.372, 12.531], [10.436, 4.79, 10.884], [0.328, 7.123, 8.895], [6.714, 5.737, 12.277], [6.838, 9.554, 12.317], [2.381, 3.884, 11.07], [0.644, 3.569, 8.803], [4.739, 2.2, 7.649], [10.146, 8.079, 6.521], [4.772, 8.794, 6.91], [7.96, 6.634, 11.763], [6.522, 4.073, 7.984], [7.016, 1.912, 6.371], [3.622, 9.763, 9.088], [6.17, 6.789, 8.03], [6.707, 10.291, 10.886], [5.922, 2.996, 6.893], [5.887, 7.631, 6.657], [7.637, 1.009, 10.386], [8.675, 8.676, 7.005], [3.151, 0.02, 13.871], [8.685, 10.321, 7.054], [0.462, 2.231, 11.092], [0.257, 4.085, 6.196], [2.465, 3.141, 6.82], [9.234, 6.233, 12.698], [2.119, 8.528, 7.339], [7.323, 1.287, 8.82], [10.026, 3.853, 7.649], [3.101, 0.407, 6.753], [5.366, 3.873, 5.633], [5.276, 5.198, 11.665], [0.922, 7.451, 7.402], [6.319, 2.584, 12.689], [5.212, 3.698, 12.23], [9.201, 5.213, 8.05], [2.83, 6.092, 13.26], [5.363, 5.297, 10.069], [3.167, 1.871, 7.501], [7.318, 8.254, 6.167], [9.818, 2.366, 22.989], [8.463, 9.37, 24.45], [3.212, 5.866, 24.459], [8.463, 5.865, 24.451], [9.831, 5.865, 22.982], [7.161, 4.113, 24.088], [9.831, 9.367, 22.98], [9.638, 5.856, 20.666], [7.232, 6.658, 15.681], [7.152, 7.152, 18.556], [1.916, 7.616, 24.089], [7.168, 7.616, 24.08], [4.156, 9.386, 20.905], [8.404, 0.63, 22.499], [6.013, 2.368, 24.517], [0.376, 2.362, 19.36], [8.351, 7.632, 20.289], [3.155, 4.108, 22.508], [1.742, 2.397, 20.795], [1.908, 0.618, 24.096], [1.975, 6.432, 17.589], [8.159, 9.481, 17.05], [5.257, 2.319, 16.884], [6.785, 4.024, 19.138], [8.636, 7.579, 16.808], [0.76, 2.366, 24.519], [5.684, 4.114, 22.704], [5.411, 2.43, 18.826], [2.907, 4.159, 20.362], [4.578, 5.866, 22.987], [0.435, 4.114, 22.706], [6.023, 5.871, 24.509], [2.049, 2.306, 15.565], [9.733, 7.518, 15.166], [3.167, 7.618, 22.505], [5.682, 0.62, 22.704], [4.566, 2.367, 22.996], [4.315, 2.382, 20.772], [3.014, 0.582, 20.336], [1.826, 5.966, 20.307], [6.024, 9.365, 24.51], [5.507, 10.0, 15.943], [5.693, 7.618, 22.693], [0.84, 9.68, 16.658], [7.161, 0.619, 24.088], [9.35, 2.364, 20.879], [4.578, 9.368, 22.988], [0.325, 9.642, 18.508], [3.204, 2.369, 24.477], [2.985, 7.636, 20.487], [8.405, 4.107, 22.5], [8.333, 4.265, 20.41], [0.771, 5.87, 24.513], [9.619, 0.738, 18.848], [3.212, 9.369, 24.461], [6.945, 1.246, 19.242], [0.434, 0.62, 22.705], [3.153, 0.63, 22.51], [5.721, 5.793, 19.27], [4.544, 6.164, 16.716], [1.91, 4.113, 24.095], [8.455, 2.368, 24.468], [9.633, 5.665, 17.064], [0.445, 7.617, 22.696], [4.258, 4.253, 18.851], [8.418, 7.618, 22.495], [8.32, 0.419, 20.406], [0.327, 5.68, 18.675], [9.676, 9.354, 20.818], [0.77, 9.363, 24.512], [4.372, 5.842, 20.886], [7.192, 9.249, 20.384], [0.086, 4.217, 13.508], [2.056, 2.559, 13.264], [1.641, 0.855, 18.737], [7.519, 10.229, 13.574], [0.903, 8.848, 14.314], [3.447, 8.523, 16.652], [5.85, 9.369, 18.445], [1.595, 3.918, 18.692], [3.193, 0.504, 16.506], [9.622, 3.949, 18.927], [7.093, 5.957, 20.754], [7.252, 0.87, 15.684], [8.672, 4.934, 14.927], [3.537, 0.611, 11.332], [4.193, 7.38, 18.866], [4.243, 0.7, 18.804], [5.249, 7.857, 14.918], [3.134, 4.18, 16.518], [1.85, 9.099, 19.786]]}, "run_times": ["melt and quench of 2 cells with the learned potential PET-MAD, 64 runs (163 atoms): 2,123 to 6,211 s each on 4 vCPUs (AMD EPYC, Intel Xeon).", "r²SCAN relaxation, 128 runs (163 atoms): 343 to 2,501 s each on 16 vCPUs (AMD EPYC, Intel Xeon).", "HSE06 single point, 4 runs (163 atoms): 776 to 2,224 s each on 16 vCPUs (AMD EPYC, Intel Xeon)."]}